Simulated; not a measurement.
{"formula": "ZnHf(SO4)3", "space_group": "R3c", "property": "infrared spectrum", "method": {"name": "r²SCAN, from the harmonic vibrations at Γ and the Born charges", "program": "dft", "known_error": "In our tests of r²SCAN on 200 measured infrared and Raman lines of 41 crystals, half of the frequencies were within 1.6% and nine in ten within 7%, soft ones worst, but no intensity was compared with a measurement."}, "notes": ["By symmetry, the optical modes are 16A1 + 33E, seen in both Raman and infrared spectra; and 17A2, seen in neither.", "Only a few kinds of bond are examined in naming a mode's motion, so it may also stretch others.", "The lines are at their harmonic, transverse frequencies, and a negative one is imaginary. Stability away from Γ wasn't calculated. Intensities are areas, averaged over directions and for a mole of the formula as it's written. A relative one has the largest as 100, and is null where symmetry forbids the line. Brackets give the direction of the field that is absorbed. Only the main shares of the kinetic energy are given.", "The values leave out spin–orbit coupling.", "The remaining notes are on the crystal's structure and ground state.", "The gap in r²SCAN is typically 20 to 30% too narrow, by our tests."], "caution": "Some of these results are doubtful; see the notes after them.", "structure": {"cell": {"a": 8.683, "c": 22.781}, "sites": [["Zn", "6a", 0, 0, 0.0016], ["Hf", "6a", 0, 0, 0.2086], ["S", "18b", 0.0095, 0.2933, 0.1023], ["O", "18b", 0.0334, 0.2084, 0.7596], ["O", "18b", 0.0443, 0.2155, 0.0513], ["O", "18b", 0.1573, 0.4615, 0.8216], ["O", "18b", 0.1545, 0.47, 0.1139]], "relaxed_in": "r²SCAN", "starting_structure": "a calculated one from the Materials Project"}, "values": {"infrared_active_lines": 49, "strongest_line_cm-1": null, "as_calculated_for_the_unstable_structure": {"strongest_line_cm-1": 969, "its_intensity_km_per_mol": 3658, "total_intensity_km_per_mol": 15839, "highest_polar_longitudinal_frequency_cm-1": 1326, "lines": [{"frequency_cm-1": -57, "symmetry": "A2", "relative_intensity": null, "raman_active": false, "kinetic_energy": "O 97%", "motion": "turns SO₄ groups"}, {"frequency_cm-1": -31, "symmetry": "E (⊥ c)", "relative_intensity": 0, "raman_active": true, "kinetic_energy": "O 91%", "motion": "turns SO₄ groups"}, {"frequency_cm-1": 68, "symmetry": "E (⊥ c)", "relative_intensity": 0, "raman_active": true, "kinetic_energy": "O 83%", "motion": "turns SO₄ groups"}, {"frequency_cm-1": 82, "symmetry": "A1 (∥ c)", "relative_intensity": 0, "raman_active": true, "kinetic_energy": "O 59%, Zn 25%", "motion": "turns SO₄ groups"}, {"frequency_cm-1": 88, "symmetry": "E (⊥ c)", "relative_intensity": 0, "raman_active": true, "kinetic_energy": "O 86%", "motion": "turns SO₄ groups"}, {"frequency_cm-1": 100, "symmetry": "E (⊥ c)", "relative_intensity": 0, "raman_active": true, "kinetic_energy": "O 39%, Zn 29%, S 17%"}, {"frequency_cm-1": 105, "symmetry": "A1 (∥ c)", "relative_intensity": 0, "raman_active": true, "kinetic_energy": "O 91%", "motion": "turns SO₄ groups"}, {"frequency_cm-1": 111, "symmetry": "A2", "relative_intensity": null, "raman_active": false, "kinetic_energy": "O 58%, Hf 28%"}, {"frequency_cm-1": 113, "symmetry": "E (⊥ c)", "relative_intensity": 0, "raman_active": true, "kinetic_energy": "O 50%, Hf 29%, S 18%"}, {"frequency_cm-1": 120, "symmetry": "A1 (∥ c)", "relative_intensity": 0, "raman_active": true, "kinetic_energy": "O 59%, S 19%"}, {"frequency_cm-1": 122, "symmetry": "A2", "relative_intensity": null, "raman_active": false, "kinetic_energy": "O 54%, Zn 25%"}, {"frequency_cm-1": 124, "symmetry": "E (⊥ c)", "relative_intensity": 2, "raman_active": true, "kinetic_energy": "O 58%, S 19%", "motion": "shifts SO₄ groups"}, {"frequency_cm-1": 129, "symmetry": "A1 (∥ c)", "relative_intensity": 2, "raman_active": true, "kinetic_energy": "O 64%, S 24%", "motion": "shifts SO₄ groups"}, {"frequency_cm-1": 141, "symmetry": "E (⊥ c)", "relative_intensity": 1, "raman_active": true, "kinetic_energy": "O 70%", "motion": "turns SO₄ groups"}, {"frequency_cm-1": 157, "symmetry": "E (⊥ c)", "relative_intensity": 0, "raman_active": true, "kinetic_energy": "O 79%", "motion": "turns SO₄ groups"}, {"frequency_cm-1": 171, "symmetry": "A2", "relative_intensity": null, "raman_active": false, "kinetic_energy": "O 75%"}, {"frequency_cm-1": 175, "symmetry": "A2", "relative_intensity": null, "raman_active": false, "kinetic_energy": "O 58%, Zn 25%"}, {"frequency_cm-1": 176, "symmetry": "E (⊥ c)", "relative_intensity": 4, "raman_active": true, "kinetic_energy": "O 87%", "motion": "turns SO₄ groups"}, {"frequency_cm-1": 178, "symmetry": "A1 (∥ c)", "relative_intensity": 6, "raman_active": true, "kinetic_energy": "O 74%"}, {"frequency_cm-1": 179, "symmetry": "E (⊥ c)", "relative_intensity": 7, "raman_active": true, "kinetic_energy": "Zn 49%, O 35%"}, {"frequency_cm-1": 186, "symmetry": "E (⊥ c)", "relative_intensity": 0, "raman_active": true, "kinetic_energy": "O 78%, S 16%"}, {"frequency_cm-1": 210, "symmetry": "E (⊥ c)", "relative_intensity": 0, "raman_active": true, "kinetic_energy": "Hf 51%, O 27%, Zn 19%"}, {"frequency_cm-1": 211, "symmetry": "A2", "relative_intensity": null, "raman_active": false, "kinetic_energy": "Hf 47%, Zn 31%, O 21%"}, {"frequency_cm-1": 248, "symmetry": "A1 (∥ c)", "relative_intensity": 0, "raman_active": true, "kinetic_energy": "O 60%, Zn 29%", "motion": "stretches Zn–O"}, {"frequency_cm-1": 249, "symmetry": "A2", "relative_intensity": null, "raman_active": false, "kinetic_energy": "O 71%, S 25%", "motion": "shifts SO₄ groups"}, {"frequency_cm-1": 251, "symmetry": "E (⊥ c)", "relative_intensity": 15, "raman_active": true, "kinetic_energy": "O 60%, Zn 27%", "motion": "stretches Zn–O"}, {"frequency_cm-1": 275, "symmetry": "E (⊥ c)", "relative_intensity": 9, "raman_active": true, "kinetic_energy": "O 83%", "motion": "shifts SO₄ groups"}, {"frequency_cm-1": 278, "symmetry": "A1 (∥ c)", "relative_intensity": 15, "raman_active": true, "kinetic_energy": "O 79%"}, {"frequency_cm-1": 294, "symmetry": "E (⊥ c)", "relative_intensity": 8, "raman_active": true, "kinetic_energy": "O 78%", "motion": "shifts SO₄ groups"}, {"frequency_cm-1": 325, "symmetry": "A2", "relative_intensity": null, "raman_active": false, "kinetic_energy": "O 82%, S 18%", "motion": "shifts SO₄ groups"}, {"frequency_cm-1": 412, "symmetry": "E (⊥ c)", "relative_intensity": 1, "raman_active": true, "kinetic_energy": "O 100%", "motion": "bends SO₄ groups"}, {"frequency_cm-1": 429, "symmetry": "E (⊥ c)", "relative_intensity": 0, "raman_active": true, "kinetic_energy": "O 99%", "motion": "bends SO₄ groups"}, {"frequency_cm-1": 436, "symmetry": "A2", "relative_intensity": null, "raman_active": false, "kinetic_energy": "O 98%", "motion": "bends SO₄ groups"}, {"frequency_cm-1": 436, "symmetry": "E (⊥ c)", "relative_intensity": 0, "raman_active": true, "kinetic_energy": "O 99%", "motion": "bends SO₄ groups"}, {"frequency_cm-1": 441, "symmetry": "A1 (∥ c)", "relative_intensity": 0, "raman_active": true, "kinetic_energy": "O 99%", "motion": "bends SO₄ groups"}, {"frequency_cm-1": 442, "symmetry": "A1 (∥ c)", "relative_intensity": 0, "raman_active": true, "kinetic_energy": "O 99%", "motion": "bends SO₄ groups"}, {"frequency_cm-1": 446, "symmetry": "A2", "relative_intensity": null, "raman_active": false, "kinetic_energy": "O 98%", "motion": "bends SO₄ groups"}, {"frequency_cm-1": 448, "symmetry": "E (⊥ c)", "relative_intensity": 0, "raman_active": true, "kinetic_energy": "O 99%", "motion": "bends SO₄ groups"}, {"frequency_cm-1": 570, "symmetry": "E (⊥ c)", "relative_intensity": 0, "raman_active": true, "kinetic_energy": "O 74%, S 26%", "motion": "bends SO₄ groups"}, {"frequency_cm-1": 579, "symmetry": "A1 (∥ c)", "relative_intensity": 2, "raman_active": true, "kinetic_energy": "O 71%, S 28%", "motion": "bends SO₄ groups"}, {"frequency_cm-1": 583, "symmetry": "E (⊥ c)", "relative_intensity": 4, "raman_active": true, "kinetic_energy": "O 74%, S 25%", "motion": "bends SO₄ groups"}, {"frequency_cm-1": 591, "symmetry": "A2", "relative_intensity": null, "raman_active": false, "kinetic_energy": "O 74%, S 26%", "motion": "bends SO₄ groups"}, {"frequency_cm-1": 609, "symmetry": "E (⊥ c)", "relative_intensity": 0, "raman_active": true, "kinetic_energy": "O 57%, S 43%", "motion": "bends SO₄ groups"}, {"frequency_cm-1": 616, "symmetry": "A1 (∥ c)", "relative_intensity": 0, "raman_active": true, "kinetic_energy": "O 63%, S 34%", "motion": "bends SO₄ groups"}, {"frequency_cm-1": 618, "symmetry": "E (⊥ c)", "relative_intensity": 0, "raman_active": true, "kinetic_energy": "O 62%, S 35%", "motion": "bends SO₄ groups"}, {"frequency_cm-1": 620, "symmetry": "A2", "relative_intensity": null, "raman_active": false, "kinetic_energy": "O 61%, S 39%", "motion": "bends SO₄ groups"}, {"frequency_cm-1": 651, "symmetry": "E (⊥ c)", "relative_intensity": 0, "raman_active": true, "kinetic_energy": "O 69%, S 31%", "motion": "bends SO₄ groups"}, {"frequency_cm-1": 653, "symmetry": "A1 (∥ c)", "relative_intensity": 4, "raman_active": true, "kinetic_energy": "O 66%, S 34%", "motion": "bends SO₄ groups"}, {"frequency_cm-1": 662, "symmetry": "E (⊥ c)", "relative_intensity": 1, "raman_active": true, "kinetic_energy": "O 70%, S 28%", "motion": "bends SO₄ groups"}, {"frequency_cm-1": 666, "symmetry": "A2", "relative_intensity": null, "raman_active": false, "kinetic_energy": "O 70%, S 28%", "motion": "bends SO₄ groups"}, {"frequency_cm-1": 969, "symmetry": "E (⊥ c)", "relative_intensity": 100, "raman_active": true, "kinetic_energy": "O 61%, S 39%", "motion": "stretches S–O antisymmetrically"}, {"frequency_cm-1": 972, "symmetry": "E (⊥ c)", "relative_intensity": 34, "raman_active": true, "kinetic_energy": "O 64%, S 36%", "motion": "stretches S–O antisymmetrically"}, {"frequency_cm-1": 973, "symmetry": "A1 (∥ c)", "relative_intensity": 72, "raman_active": true, "kinetic_energy": "O 60%, S 40%", "motion": "stretches S–O antisymmetrically"}, {"frequency_cm-1": 1026, "symmetry": "E (⊥ c)", "relative_intensity": 17, "raman_active": true, "kinetic_energy": "O 87%", "motion": "stretches S–O"}, {"frequency_cm-1": 1039, "symmetry": "A2", "relative_intensity": null, "raman_active": false, "kinetic_energy": "O 90%", "motion": "stretches S–O"}, {"frequency_cm-1": 1047, "symmetry": "E (⊥ c)", "relative_intensity": 5, "raman_active": true, "kinetic_energy": "O 91%", "motion": "stretches S–O"}, {"frequency_cm-1": 1094, "symmetry": "A1 (∥ c)", "relative_intensity": 0, "raman_active": true, "kinetic_energy": "O 99%", "motion": "stretches S–O symmetrically"}, {"frequency_cm-1": 1157, "symmetry": "E (⊥ c)", "relative_intensity": 0, "raman_active": true, "kinetic_energy": "O 73%, S 27%", "motion": "stretches S–O"}, {"frequency_cm-1": 1174, "symmetry": "E (⊥ c)", "relative_intensity": 30, "raman_active": true, "kinetic_energy": "O 69%, S 31%", "motion": "stretches S–O antisymmetrically"}, {"frequency_cm-1": 1183, "symmetry": "A2", "relative_intensity": null, "raman_active": false, "kinetic_energy": "O 70%, S 30%", "motion": "stretches S–O antisymmetrically"}, {"frequency_cm-1": 1205, "symmetry": "A2", "relative_intensity": null, "raman_active": false, "kinetic_energy": "O 66%, S 34%", "motion": "stretches S–O antisymmetrically"}, {"frequency_cm-1": 1242, "symmetry": "E (⊥ c)", "relative_intensity": 0, "raman_active": true, "kinetic_energy": "O 57%, S 43%", "motion": "stretches S–O antisymmetrically"}, {"frequency_cm-1": 1248, "symmetry": "A1 (∥ c)", "relative_intensity": 32, "raman_active": true, "kinetic_energy": "O 62%, S 38%", "motion": "stretches S–O antisymmetrically"}, {"frequency_cm-1": 1275, "symmetry": "E (⊥ c)", "relative_intensity": 52, "raman_active": true, "kinetic_energy": "O 57%, S 43%", "motion": "stretches S–O antisymmetrically"}, {"frequency_cm-1": 1288, "symmetry": "A1 (∥ c)", "relative_intensity": 5, "raman_active": true, "kinetic_energy": "O 60%, S 40%", "motion": "stretches S–O antisymmetrically"}, {"frequency_cm-1": 1363, "symmetry": "A2", "relative_intensity": null, "raman_active": false, "kinetic_energy": "O 58%, S 42%", "motion": "stretches S–O antisymmetrically"}]}}, "ground_state": {"method": "r²SCAN", "program": "dft", "energy_above_hull_meV_per_atom": 0, "magnetic_order": "none"}, "notes_on_the_results": {"notes": ["No line or strength counts as a value, since the structure is unstable.", "The Born charges, as means over directions and each element's atoms, are 2.69 for Zn, 5.72 for Hf, 4.15 for S and −1.74 for O. A line's dipole needn't follow from the mean Born charges, since their principal values run from 3.33 to 5.22 for S and from −4.43 to −0.79 for O.", "An imaginary frequency means that in r²SCAN the crystal would distort along that vibration. Moving the atoms along the vibration at 57i cm⁻¹ would lower the space group to R3."]}, "run_times": {"this_property": ["r²SCAN DFPT Γ-point phonons, permittivity and Born charges with their ground state (34 atoms, 25 k-points, further k-points of its own for the field's response): 93 s on 16 vCPUs (AMD EPYC)."]}}